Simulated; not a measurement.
{"formula": "Sc3Au2Zn", "space_group": "P-3m1", "property": "relaxed structure and formation energy", "method": {"name": "r²SCAN", "program": "our DFT code", "known_error": "On alloys and other crystals with few anions or none in our tests, it missed measured formation enthalpies by 0.05 eV per atom and volumes by 1.5% on average. Its competing phases and elements may have used any of our builds. Put on one zero, their energies agreed within 0.13 meV per atom in nine of ten, but about one magnetic run in fifty ended in another state."}, "notes": ["A learned potential took the relaxation's first steps, and DFT finished it. No distortion of lower symmetry was looked for, except any that an order of spins or orbitals brings, so the crystal may be unstable against one.", "The values with spin–orbit coupling rest on a further run, with no atom moved. All the others leave it out. In our tests on six compounds, our DFT code and VASP differed by 0.01 eV per atom on average in the coupling's effect on the formation energy.", "The hull is built from a list of measured and predicted phases of these elements, in the same method. Most of those were relaxed by a learned potential and then loosely by DFT, which in a few left the potential's cell as it was.", "In our tests the cohesive energies of 22 transition metals missed by 0.4 eV per atom on average, and a compound carries its elements' errors in proportion.", "The states at the Fermi level are averaged over about 0.1 eV.", "A label such as Sc1 counts that element's sites, in the structure's order.", "The formation energy is relative to hcp Sc (ferromagnetic in r²SCAN, unlike the real metal; the moments lower that metal by about 40 meV per Sc atom), fcc Au and hcp Zn."], "caution": "Some of these results are doubtful; see the notes after them.", "structure": {"cell": {"a": 4.754, "c": 11.725}, "sites": [["Sc", "2c", 0, 0, 0.2494], ["Sc", "2d", "1/3", "2/3", 0.0817], ["Sc", "2d", "1/3", "2/3", 0.5791], ["Au", "1a", 0, 0, 0], ["Au", "1b", 0, 0, 0.5], ["Au", "2d", "1/3", "2/3", 0.8157], ["Zn", "2d", "1/3", "2/3", 0.3281]], "relaxed_in": "r²SCAN", "before_relaxation": {"source": "a calculated one from the Alexandria database", "space_group": "P-3m1", "cell": {"a": 4.788, "c": 11.784}, "sites": [["Sc", "2c", 0, 0, 0.2495], ["Sc", "2d", "1/3", "2/3", 0.0819], ["Sc", "2d", "1/3", "2/3", 0.5796], ["Au", "1a", 0, 0, 0], ["Au", "1b", 0, 0, 0.5], ["Au", "2d", "1/3", "2/3", 0.8171], ["Zn", "2d", "1/3", "2/3", 0.3291]]}}, "values": {"formation_energy_eV_per_atom": -0.715, "energy_above_hull_meV_per_atom": 6, "cohesive_energy_eV_per_atom": 4.11, "band_gap_eV": 0.0, "states_at_fermi_level_per_eV_per_atom": 0.61, "unenhanced_sommerfeld_coefficient_mJ_per_K2_per_mol_of_atoms": 1.45, "density_g_per_cm3": 8.6, "volume_Å3_per_atom": 19.12, "magnetic_order": "none", "formation_energy_with_spin_orbit_eV_per_atom": -0.742, "band_gap_with_spin_orbit_eV": 0.0, "states_at_fermi_level_with_spin_orbit_per_eV_per_atom": 0.6, "dimensions_of_bonding": 3, "is_polar": false, "nearest_neighbours_Å": {"Sc–Au": 2.77, "Sc–Zn": 2.89}, "neighbours": {"Sc1": "5 Au (3 at 2.85, 1 at 2.92 and 1 at 2.94 Å), 3 Zn at 2.90 Å and 6 Sc (3 at 3.38 and 3 at 3.40 Å)", "Sc2": "1 Zn at 2.89 Å, 7 Au (3 at 2.91, 3 at 3.00 and 1 at 3.12 Å) and 6 Sc (3 at 3.35 and 3 at 3.38 Å)", "Sc3": "4 Au (1 at 2.77 and 3 at 2.90 Å), 4 Zn (1 at 2.94 and 3 at 2.95 Å) and 6 Sc (3 at 3.31 and 3 at 3.40 Å)", "Au1": "8 Sc (6 at 2.91 and 2 at 2.92 Å) [cube]", "Au2": "8 Sc (6 at 2.90 and 2 at 2.94 Å) and 6 Zn at 3.41 Å", "Au3": "8 Sc at 2.77 to 3.12 Å and 3 Zn at 3.22 Å", "Zn": "8 Sc at 2.89 to 2.95 Å and 6 Au (3 at 3.22 and 3 at 3.41 Å)"}, "shortest_distances_of_other_pairs_Å": {"Au–Au": 3.49}, "lowest_mixture_of_other_formulas": [{"formula": "Sc6Au5Zn", "space_group": "Cmmm", "share_of_atoms": 0.5, "formation_energy_eV_per_atom": -0.791, "structure_is_from": "Alexandria"}, {"formula": "Sc2AuZn", "space_group": "P4/mmm", "share_of_atoms": 0.5, "formation_energy_eV_per_atom": -0.651, "structure_is_from": "OQMD"}], "energy_above_that_mixture_meV_per_atom": 6}, "notes_on_the_results": {"notes": ["Learned potentials relaxed some other structures of this formula and put them higher, and DFT didn't calculate them, so one may still be lower. The nearest is in space group P4/mmm, and is estimated to lie about 5 meV per atom higher.", "The relaxed crystal is itself among the listed phases, one from Alexandria.", "No lower state came from starting with parallel or opposed spins."]}, "run_times": {"relaxation_and_ground_state": ["The learned potential PET-MAD, first guess at the structure, which DFT may not use (12 atoms): 15 s on 4 vCPUs (AMD EPYC).", "Our DFT code, r²SCAN single point, 7 runs (12 atoms): from 13 s (144 k-points, light settings) to 35 s (144 k-points, spin-polarised, light settings) on 4 vCPUs (Intel Xeon), summing to 2.6 min.", "Our DFT code, r²SCAN single point, 4 runs: from 9 s (12 atoms, 540 k-points) to 20 s (24 atoms, 128 k-points, spin-polarised, light settings) on 16 vCPUs, summing to 60 s.", "Our DFT code, r²SCAN relaxation (12 atoms, 243 k-points, 5 steps): 9 s on 16 vCPUs (AMD EPYC).", "Our DFT code, r²SCAN single point with band energies (12 atoms, 243 k-points, bands at 139 k-points): 17 s on 16 vCPUs (Intel Xeon).", "Our DFT code, r²SCAN single point with density of states (12 atoms, 72 k-points, 576-point k-mesh for the density of states): 25 s on 4 vCPUs (Intel Xeon).", "Our DFT code, r²SCAN+SOC single point with density of states (12 atoms, 72 k-points, 576-point k-mesh for the density of states): 13 s on 16 vCPUs (AMD EPYC).", "Together these used 39 vCPU-minutes."]}}